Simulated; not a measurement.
{"formula": "Y2Ti4O11", "space_group": "C2/c", "property": "electric field gradients and quadrupole couplings", "method": {"name": "r²SCAN", "program": "dft", "known_error": "In our tests on 74 crystals, 83 quadrupole couplings of various elements lay typically 10% from the measured ones, and within 25% four times in five, though small ones can be far off."}, "notes": ["The gradients are for atoms at rest. Vzz is the tensor's principal value of largest size. A coupling is the size of eQVzz/h, for the isotope's tabulated quadrupole moment Q (Stone, IAEA, INDC(NDS)-0833, 2021). A site's number counts its element's sites in the structure's order.", "The remaining notes are on the crystal's structure and ground state.", "In a wide-gap oxide of Ti, V, Nb, Ta, Mo or W, the gap in r²SCAN is typically 0 to 15% below the measured edge of absorption, by our tests."], "caution": "Some of these results are doubtful; see the notes after them.", "values": {"sites": {"Y": {"Vzz_1e21_V_per_m2": -4.0, "asymmetry": 0.8}, "Ti1": {"Vzz_1e21_V_per_m2": -2.94, "asymmetry": 0.65, "Vzz_axis": "at 60° to its shortest bond (to O)", "isotope": "49Ti", "quadrupole_coupling_size_MHz": 17.5, "highest_NQR_line_MHz": 3.59}, "Ti2": {"Vzz_1e21_V_per_m2": 2.81, "asymmetry": 0.3, "Vzz_axis": "at 27° to its shortest bond (to O)", "isotope": "49Ti", "quadrupole_coupling_size_MHz": 16.8, "highest_NQR_line_MHz": 3.56}, "O1": {"Vzz_1e21_V_per_m2": -2.22, "asymmetry": 0.2, "isotope": "17O", "quadrupole_coupling_size_MHz": 1.38, "highest_NQR_line_MHz": 0.41}, "O2": {"Vzz_1e21_V_per_m2": -2.38, "asymmetry": 0.18, "isotope": "17O", "quadrupole_coupling_size_MHz": 1.47, "highest_NQR_line_MHz": 0.439}, "O3": {"Vzz_1e21_V_per_m2": 1.36, "asymmetry": 0.68, "isotope": "17O", "quadrupole_coupling_size_MHz": 0.84, "highest_NQR_line_MHz": 0.234}, "O4": {"Vzz_1e21_V_per_m2": 0.74, "asymmetry": 0.4, "isotope": "17O", "quadrupole_coupling_size_MHz": 0.461, "highest_NQR_line_MHz": 0.134}, "O5": {"Vzz_1e21_V_per_m2": -0.87, "asymmetry": 0.56, "isotope": "17O", "quadrupole_coupling_size_MHz": 0.542, "highest_NQR_line_MHz": 0.154}, "O6": {"Vzz_1e21_V_per_m2": 1.51, "asymmetry": 0.21, "isotope": "17O", "quadrupole_coupling_size_MHz": 0.932, "highest_NQR_line_MHz": 0.277}}}, "structure": {"cell": {"a": 13.288, "b": 5.041, "c": 12.508, "beta": 109}, "sites": [["Y", "8f", 0.197, 0.0093, 0.095], ["Ti", "8f", 0.0308, 0.4486, 0.9027], ["Ti", "8f", 0.1134, 0.0583, 0.3104], ["O", "4e", 0, 0.3473, 0.25], ["O", "8f", 0.0467, 0.1384, 0.6664], ["O", "8f", 0.0698, 0.3452, 0.0568], ["O", "8f", 0.1398, 0.2682, 0.4442], ["O", "8f", 0.1621, 0.2381, 0.9018], ["O", "8f", 0.2223, 0.1817, 0.2762]], "relaxed_in": "r²SCAN", "starting_structure": "a guess, made by putting other elements into another crystal's structure, and relaxing or resizing it with learned potentials"}, "ground_state": {"method": "r²SCAN", "program": "dft", "energy_above_hull_meV_per_atom": 3, "magnetic_order": "none"}, "notes_on_the_results": {"notes": ["Where the asymmetry is near 1, Vzz's sign and axis say little."]}, "run_times": {"this_property": ["r²SCAN single point with electric field gradients (34 atoms, 120 k-points): 17 s on 16 vCPUs (AMD EPYC)."]}}